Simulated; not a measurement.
{"formula": "V6IrAs", "space_group": "Pm-3", "property": "orbital make-up of the electronic states", "method": {"name": "r²SCAN, with Löwdin's projections of the states", "program": "our DFT code", "known_error": "In our tests on 61 crystals, our DFT code and VASP agreed within 0.05 eV on a centre and 1 point on a share nine times in ten, but another choice of orbitals often changes a share by 10 to 60% of itself, and typically moves a centre by 0.1 eV, or by 0.3 for an early metal's d and 0.7 for a metal's p."}, "notes": ["Our DFT code projects the states on free atoms' orbitals, made orthogonal by Löwdin's method, and our own script averages over energy, so counts and shares are approximate.", "A shell's centre is the mean energy of the middle 80% of its filled states, over all its element's atoms, and its marks are the means around their 10% and 90% points. Its count includes its share of the bonds, so a formally empty shell has one too.", "Energies are from the Fermi level, and states are counted down to −12 eV, or −17 for V 3d, As 4s and As 4p. A shell may have gaps between its marks, so its centre is a mean and needn't be a level. Weight in a distant band can pull a mark far out, and the centre too.", "Densities of states are of both spins, and are converged to about 5%, except beside narrow peaks and in dips. Those at the Fermi level are averaged over about 0.1 eV, so beside a steep edge they take in its tail.", "The rest of the states lies in shells that aren't named, such as most elements' outer s, or in no orbital, as between the atoms. Most metals' empty p shells aren't projected on, so their neighbours' counts and shares take in part of that weight.", "These states are calculated without spin–orbit coupling, which would split Ir 5d."], "structure": {"cell": {"a": 4.744}, "sites": [["V", "6f", 0.249, 0, 0.5], ["Ir", "1a", 0, 0, 0], ["As", "1b", 0.5, 0.5, 0.5]], "relaxed_in": "r²SCAN", "starting_structure": "a calculated one, made by putting other elements into a structure from the Materials Project or the Crystallography Open Database and relaxing it with the learned potential PET-OMat"}, "values": {"filled_shells": {"V 3d": {"electrons_per_atom": 4.0, "centre_eV": -1.86, "lower_mark_eV": -4.6, "upper_mark_eV": -0.4}, "Ir 5d": {"electrons_per_atom": 7.8, "centre_eV": -3.99, "lower_mark_eV": -4.8, "upper_mark_eV": -2.0}, "As 4s": {"electrons_per_atom": 1.5, "centre_eV": -12.74, "lower_mark_eV": -13.0, "upper_mark_eV": -9.2}, "As 4p": {"electrons_per_atom": 3.8, "centre_eV": -5.08, "lower_mark_eV": -6.4, "upper_mark_eV": -2.8}}, "states_at_the_fermi_level_per_eV_per_atom": 1.04, "mean_states_per_eV_per_atom_in_ranges_from_the_fermi_level": {"−1.5 to 0 eV": 1.14, "−0.3 to 0 eV": 0.98, "0 to 0.3 eV": 0.98, "0 to 1.5 eV": 0.84}, "shares_at_the_fermi_level_percent": {"V 3d": 82, "Ir 5d": 4, "As 4p": 2, "the rest": 12}, "states_at_the_fermi_level_per_eV_per_atom_of_its_element": {"V 3d": 1.14, "Ir 5d": 0.35, "As 4s": 0.031, "As 4p": 0.16}}, "ground_state": {"method": "r²SCAN", "program": "our DFT code", "energy_above_hull_meV_per_atom": 56, "magnetic_order": "none"}, "notes_on_the_results": {"notes": ["Within 1.5 eV of the Fermi level the density of states, per eV and atom and averaged over about 0.1 eV, is highest (2.05) at −1.20 eV. It stays above half of that from −1.88 to −0.88 eV, which reaches beyond those 1.5 eV. Within 1.5 eV of the Fermi level it is lowest (0.42) at +0.80 eV."]}, "run_times": {"this_property": ["Our DFT code, r²SCAN single point with density of states (8 atoms, 8×8×8 k-mesh, 14×14×14 k-mesh for the density of states): 25 s on 4 vCPUs (AMD EPYC)."]}}